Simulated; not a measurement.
{"formula": "C11H16Cl3N3OV", "space_group": "P2_1", "property": "Bader charges", "method": {"name": "r²SCAN+rVV10, with Bader's analysis of the density", "program": "our DFT code", "known_error": "In our tests on over 100 crystals, our DFT code's and VASP's mean charges of an element differed by 0.01 e in the median, and by about 0.3 e at most, in perchlorates, where our DFT code's match a calculation with all the electrons."}, "notes": ["Sites are numbered by element in the order of the structure's list, and are given only where an element's atoms differ by 0.05 e or more.", "A Bader charge is not an oxidation state: in a salt it's usually smaller, and in an alloy it also counts how the atoms share the space.", "Our own script averages the atoms' charges, and gives any maximum of the density on a bond between two like atoms of a non-metal or metalloid to those atoms.", "The remaining notes are on the crystal's structure and ground state.", "Without a U, the gap in r²SCAN+rVV10 of a compound with moments on an open d shell can be several times too narrow.", "r²SCAN+rVV10 can choose the wrong magnetic order, or give one to a crystal that really has none."], "caution": "The crystal's structure or ground state is in some doubt; see the notes after the results.", "structure": {"cell": {"a": 8.463, "b": 7.62, "c": 11.69, "beta": 102.14}, "sites": [["N", "2a", 0.0487, 0, 0.3898], ["N", "2a", 0.0411, 0.4285, 0.3162], ["N", "2a", 0.1871, 0.0599, 0.8892], ["H", "2a", 0.0157, 0.3904, 0.5956], ["H", "2a", -0.0058, 0.7944, 0.207], ["H", "2a", 0.0359, 0.588, 0.6539], ["H", "2a", 0.1031, 0.0528, 0.4701], ["H", "2a", 0.125, 0.2186, 0.1248], ["H", "2a", 0.138, 0.3954, 0.0272], ["H", "2a", 0.1842, 0.7239, 0.0759], ["H", "2a", 0.3189, 0.2961, 0.1064], ["H", "2a", 0.3592, 0.1042, 0.4232], ["H", "2a", 0.3746, 0.6214, 0.382], ["H", "2a", 0.3883, 0.435, 0.4753], ["H", "2a", 0.4151, 0.4118, 0.3284], ["H", "2a", 0.3835, 0.3337, 0.8529], ["H", "2a", 0.463, 0.7139, 0.0504], ["H", "2a", 0.4513, 0.5352, 0.7063], ["H", "2a", 0.5133, 0.4404, 0.9696], ["V", "2a", 0.2435, 0.914, 0.751], ["C", "2a", 0.1155, 0.8472, 0.2235], ["C", "2a", 0.1659, 0.9554, 0.3191], ["C", "2a", 0.178, 0.4523, 0.3474], ["C", "2a", 0.1892, 0.1509, 0.9681], ["C", "2a", 0.1931, 0.2718, 0.0629], ["C", "2a", 0.2223, 0.8074, 0.152], ["C", "2a", 0.321, 0.0234, 0.346], ["C", "2a", 0.349, 0.4812, 0.3854], ["C", "2a", 0.3789, 0.8758, 0.1753], ["C", "2a", 0.4269, 0.9829, 0.2735], ["C", "2a", 0.4929, 0.8378, 0.0966], ["O", "2a", 0.4319, 0.9216, 0.8027], ["Cl", "2a", 0.1778, 0.6581, 0.8442], ["Cl", "2a", 0.2223, 0.1818, 0.6348], ["Cl", "2a", 0.2404, 0.7508, 0.5799]], "relaxed_in": "r²SCAN+rVV10", "starting_structure": "a measured one from the Crystallography Open Database"}, "values": {"mean_charges_e": {"N": -1.32, "H": 0.17, "V": 1.99, "C": 0.2, "O": -0.79, "Cl": -0.68}, "charges_of_unlike_sites_e": {"N1": -1.17, "N2": -1.4, "N3": -1.4, "H1": 0.48, "H2": 0.08, "H3": 0.49, "H4": 0.49, "H5": 0.14, "H6": 0.11, "H7": 0.07, "H8": 0.15, "H9": 0.07, "H10": 0.12, "H11": 0.11, "H12": 0.14, "H13": 0.04, "H14": 0.03, "H15": 0.1, "H16": 0.04, "C1": -0.02, "C2": 0.24, "C3": 0.98, "C4": 0.99, "C5": 0.05, "C6": -0.05, "C7": -0.03, "C8": 0.06, "C9": 0.0, "C10": -0.04, "C11": -0.02}, "mean_basin_volumes_Å3": {"N": 16.2, "H": 5.5, "V": 8.2, "C": 10.4, "O": 17.5, "Cl": 30.7}}, "ground_state": {"method": "r²SCAN+rVV10", "program": "our DFT code", "energy_above_hull_meV_per_atom": 194, "magnetic_order": "ferromagnetic", "kind_of_order_is_decided_in_this_method": false}, "notes_on_the_results": {"notes": ["The remaining notes are on the crystal's structure and ground state.", "Its volume ends 6% smaller than in the measured structure from which it began. The calculation leaves out thermal and zero-point expansion.", "The magnetic order is undecided, since the lowest states are too close to rank with confidence. The spins lie 7.5 Å or more apart and hardly couple, so they would be paramagnetic at all but the lowest temperatures."]}, "run_times": {"this_property": ["Our DFT code, r²SCAN+rVV10 single point with Bader charges (70 atoms, 60 k-points, spin-polarised): 2.0 min on 16 vCPUs (AMD EPYC)."]}}